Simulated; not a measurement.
{"formula": "Rb2TcI4Cl2", "space_group": "C2/m", "property": "magnetocrystalline anisotropy and orbital moments", "method": {"name": "r²SCAN with spin–orbit coupling, in the projected form, by second variation", "program": "dft", "known_error": "On insulators with first-row d³ or high-spin d⁵ ions in our tests, it missed the measured anisotropy by up to 0.35 meV per magnetic atom. On eight of those in the DFT code, second variation missed by up to 0.13 meV, which was half of that crystal's measured value, and gave the wrong sign for one with a tiny anisotropy. r²SCAN has no unique form for spins that can tilt. On 60 random magnets with small cells, in the DFT code but with older PAW data and coarser k-meshes, the spin–orbit part in its multicollinear form, which we trust less, differed from the projected form's by a median of 21%, and had the other sign for 6. In the projected form, second variation came within 10% of self-consistent runs for 56 of the 58 of those that had both."}, "notes": ["In the calculated order, spins are opposed in half of the Tc–Tc pairs at 7.54 Å and in half at 7.57 Å. The real crystal's pattern can be another.", "With 4d and 5d ions we have set three insulators against measurements, whose sizes are uncertain by a factor of two or three. For SrRu₂O₆ and NaOsO₃ r²SCAN gave the measured easy axis, but a smaller size, by up to about five times, or fifteen with canting left out. For (NH₄)₂ReF₆, with rubidium standing in for its ammonium, it gave about twice the size that a powder's susceptibility suggests, and the other sign.", "The anisotropy is for 0 K, and includes the dipolar energy. We haven't tested the orbital moments against measurements.", "The remaining notes are on the crystal's structure and ground state.", "Without a U, the gap in r²SCAN+rVV10 of a compound with moments on an open d shell can be several times too narrow.", "r²SCAN+rVV10 can choose the wrong magnetic order, or give one to a crystal that really has none."], "structure": {"cell": {"a": 12.942, "b": 7.867, "c": 8.001, "beta": 128.56}, "sites": [["Rb", "4i", 0.2483, 0, 0.789], ["Tc", "2a", 0, 0, 0], ["I", "8j", 0.0281, 0.2456, 0.2699], ["Cl", "4i", 0.2308, 0, 0.19]], "relaxed_in": "r²SCAN+rVV10", "starting_structure": "a calculated one from the Alexandria database"}, "values": {"anisotropy_constant_MJ_per_m3": 1.68, "anisotropy_energy_meV_per_magnetic_atom": 3.3, "easy_axis": "[1 0 0.82]", "hard_axis": "[0.10 −0.01 1]", "direction_is_clear_of_the_known_error": true, "orbital_moments_μB": {"spins along [1 0 0.82]": {"Tc": 0.118, "Cl": 0.001}, "spins along [0 1 0.01]": {"Tc": 0.024, "Cl": 0.005}}}, "ground_state": {"method": "r²SCAN+rVV10", "program": "dft", "energy_above_hull_meV_per_atom": 12, "magnetic_order": "antiferromagnetic"}, "notes_on_the_results": {"notes": ["Spin–orbit coupling is added to the collinear state by second variation. In r²SCAN the spin moments within atomic spheres are Tc ±2.09, Cl ±0.06 μB. Without spin–orbit coupling, and on a rough k-mesh, the gap is about 1.3 eV.", "The easiest direction is [1 0 0.82]. Spins along [0 1 0.01] cost 3.34 meV per magnetic atom more, and along [0.10 −0.01 1], the hardest, 3.48. The barrier between the first two is K = 1.68 MJ/m³. The order has less symmetry than the crystal, and this is for the domain whose spins are reversed by the shortest step along [112] and kept by that along [1 −1 2].", "In meV per magnetic atom, the energy along [0 1 0.01] less that along [1 0 0.82] is made of +3.33 from spin–orbit coupling in second variation and +0.01 from the dipolar fields between the atoms (without a sample's shape). Half the change in each element's spin–orbit energy is Rb −0.01, Tc +0.32, I +2.95, Cl −0.24. That splits what two elements cause together equally between them, and would add up to the first part if second order were exact.", "Orbital moments are means over a site's atoms, projected on orthogonalised (Löwdin) atomic orbitals, in second variation, and positive where parallel to the atom's spin.", "The dipolar part is summed over the spin density of the run without spin–orbit coupling. It leaves out each atom's field on itself, taking an atom to be all the points that lie nearest to it. With touching spheres as the atoms, it would be +0.00 meV per magnetic atom, in place of +0.01.", "In its projected form, r²SCAN sees the spin density only along the direction that is being tested, so a tilt of the spins away from that direction has no exchange field.", "The finest k-mesh has 144 points, with a smearing of 0.05 eV. The directions are compared by their free energies at that smearing. The PAW data and the cutoff, of 528 eV, are the defaults of the DFT code."]}, "run_times": {"this_property": ["r²SCAN single point (18 atoms, 18 k-points, spin-polarised): 38 s on 8 vCPUs (Intel Xeon).", "NumPy and SciPy, dipolar sum over the spin density: 14 s on 8 vCPUs (Intel Xeon).", "r²SCAN single point with force-theorem magnetic anisotropy, continued from the converged state, 2 runs (18 atoms, 18 k-points, spin-polarised): 2.8 min and 7.7 min (144-point k-mesh for the non-self-consistent bands) on 8 vCPUs (Intel Xeon).", "Together these used 91 vCPU-minutes."]}}